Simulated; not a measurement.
{"formula": "CaCdPb", "space_group": "P-62m", "property": "Bader charges", "method": {"name": "r²SCAN, with Bader's analysis of the density", "program": "our DFT code", "known_error": "In our tests on over 100 crystals, our DFT code's and VASP's mean charges of an element differed by 0.01 e in the median, and by about 0.3 e at most, in perchlorates, where our DFT code's match a calculation with all the electrons."}, "notes": ["Sites are numbered by element in the order of the structure's list, and are given only where an element's atoms differ by 0.05 e or more.", "A Bader charge is not an oxidation state: in a salt it's usually smaller, and in an alloy it also counts how the atoms share the space.", "Our own script averages the atoms' charges, and gives any maximum of the density on a bond between two like atoms of a non-metal or metalloid to those atoms.", "Electrons between the atoms, as in an electride, count as an atom's unless the density has a maximum there.", "The values leave out spin–orbit coupling.", "The remaining notes are on the crystal's structure and ground state.", "A real form can lie above another if it is made at high pressure or temperature. DFT can also misrank two forms, as r²SCAN puts rutile above anatase, and hcp Co above bcc."], "caution": "The crystal's structure or ground state is in some doubt; see the notes after the results.", "structure": {"cell": {"a": 7.795, "c": 4.746}, "sites": [["Ca", "3f", 0.4253, 0, 0], ["Cd", "3g", 0.7493, 0, 0.5], ["Pb", "1a", 0, 0, 0], ["Pb", "2d", "1/3", "2/3", 0.5]], "relaxed_in": "r²SCAN", "starting_structure": "a calculated one from the Materials Project"}, "values": {"mean_charges_e": {"Ca": 1.38, "Cd": -0.14, "Pb": -1.24}, "charges_of_unlike_sites_e": {"Pb1": -0.95, "Pb2": -1.39}, "mean_basin_volumes_Å3": {"Ca": 15.9, "Cd": 27.1, "Pb": 40.2}}, "ground_state": {"method": "r²SCAN", "program": "our DFT code", "energy_above_hull_meV_per_atom": 8, "magnetic_order": "none"}, "notes_on_the_results": {"notes": ["The remaining notes are on the crystal's structure and ground state.", "The crystal lies 8 meV per atom above another structure of this formula, one from our own calculations in space group P6_3mc."]}, "run_times": {"this_property": ["Our DFT code, r²SCAN single point with Bader charges (9 atoms, 539 k-points): 31 s on 4 vCPUs (AMD EPYC)."]}}